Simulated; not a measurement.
{"formula": "BaCu3F9", "space_group": "Amm2", "property": "relaxed structure and formation energy", "method": {"name": "r²SCAN", "program": "dft", "known_error": "On oxides and halides in our tests, it missed measured formation enthalpies by 0.07 eV per atom and volumes by 1% on average. Its competing phases and elements may have used any of our builds. Put on one zero, their energies agreed within 0.13 meV per atom in nine of ten, but about one magnetic run in fifty ended in another state."}, "notes": ["A learned potential took the relaxation's first steps, and DFT finished it. No distortion of lower symmetry was looked for, except any that an order of spins or orbitals brings, so the crystal may be unstable against one.", "The hull is built from a list of measured and predicted phases of these elements, in the same method. Most of those were relaxed by a learned potential and then loosely by DFT, which in a few left the potential's cell as it was.", "In our tests the cohesive energies of 22 transition metals missed by 0.4 eV per atom on average, and a compound carries its elements' errors in proportion.", "A label such as Cu1 counts that element's sites, in the structure's order.", "The formation energy is relative to bcc Ba, fcc Cu and F₂ molecules.", "Our list of phases has no other structure of this formula, so none was compared.", "Its gap is called direct or indirect in the zone of the magnetic cell, which is twice as large as the crystal's primitive cell and folds its bands.", "r²SCAN can choose the wrong magnetic order, or give one to a crystal that really has none."], "caution": "Some of these results are doubtful; see the notes after them.", "structure": {"cell": {"a": 3.815, "b": 13.177, "c": 7.104}, "sites": [["Ba", "2a", 0, 0, 0], ["Cu", "2b", 0.5, 0, 0.4287], ["Cu", "4e", 0.5, 0.2481, 0.6727], ["F", "2a", 0, 0, 0.4033], ["F", "4d", 0, 0.2422, 0.1737], ["F", "4e", 0.5, 0.0917, 0.2058], ["F", "4e", 0.5, 0.0978, 0.6214], ["F", "4e", 0.5, 0.198, 0.9224]], "relaxed_in": "r²SCAN", "before_relaxation": {"source": "a calculated one from the Alexandria database", "space_group": "P6/mmm", "cell": {"a": 7.342, "c": 3.856}, "sites": [["Ba", "1a", 0, 0, 0], ["Cu", "3g", 0.5, 0, 0.5], ["F", "3f", 0.5, 0, 0], ["F", "6m", 0.1917, 0.3834, 0.5]]}}, "values": {"formation_energy_eV_per_atom": -2.282, "energy_above_hull_meV_per_atom": 99, "cohesive_energy_eV_per_atom": 3.95, "band_gap_eV": 0.4, "gap_is_direct": false, "least_direct_gap_eV": 0.5, "density_g_per_cm3": 4.64, "volume_Å3_per_atom": 13.74, "magnetic_order": "antiferromagnetic", "kind_of_order_is_decided_in_this_method": true, "net_moment_μB_per_formula_unit": 0.0, "dimensions_of_bonding": 3, "is_polar": true, "nearest_neighbours_Å": {"Cu–F": 1.88, "Ba–F": 2.69}, "neighbours": {"Ba": "15 F (5 at 2.69 to 2.86 and 10 at 3.28 to 3.54 Å) [2 more F at 4.11 Å]", "Cu1": "6 F (2 at 1.88, 2 at 1.92 and 2 at 1.99 Å) [CuF₆ octahedron, angles 75 to 99°]", "Cu2": "6 F at 1.89 to 2.13 Å [CuF₆ octahedron, uneven bonds, angles 75 to 104°]", "F1": "2 Cu at 1.92 Å (169° apart) and 1 Ba at 2.86 Å", "F2": "2 Cu at 1.91 Å (172° apart)", "F3": "2 Cu at 1.99 and 2.13 Å (134° apart) and 2 Ba at 2.69 Å", "F4 and F5": "2 Cu at 1.88 to 2.01 Å (138 to 144° apart) and 2 Ba at 3.28 to 3.54 Å"}, "shortest_distances_of_other_pairs_Å": {"Cu–Cu": 3.55, "Ba–Cu": 3.59, "Ba–Ba": 3.82}, "lowest_mixture_of_other_formulas": [{"formula": "Ba2Cu3F12", "space_group": "P-1", "share_of_atoms": 0.654, "formation_energy_eV_per_atom": -2.672, "structure_is_by_analogy": true}, {"formula": "CuF2", "space_group": "P2_1/c", "share_of_atoms": 0.346, "formation_energy_eV_per_atom": -1.833, "structure_is_from": "the Materials Project"}], "energy_above_that_mixture_meV_per_atom": 99}, "notes_on_the_results": {"notes": ["The crystal's relaxation began in space group P6/mmm with 13 atoms in the primitive cell, and didn't keep that symmetry.", "Through its 15 F, Ba shares faces with 2 Ba and 6 Cu, and edges with 6 Cu. Through its 6 F, each Cu shares faces with 2 Ba, edges with 2 Ba, and corners with 6 Cu (Cu–F–Cu 134 to 172°).", "Against the structure on which the magnetic orders were first compared, the lowest one's relaxation strains the crystal by up to 5.3% and shifts atoms by up to 0.54 Å.", "Without a U, the gap in r²SCAN of a compound with moments on an open d shell can be several times too narrow."]}, "run_times": {"relaxation_and_ground_state": ["The learned potential PET-MAD, first guess at the structure, which DFT may not use (13 atoms): 10 s on 4 vCPUs (Intel Xeon).", "r²SCAN single point, 5 runs: from 7 s (13 atoms, 128 k-points, light settings) to 22 s (26 atoms, 4×4×4 k-mesh, spin-polarised, light settings) on 4 vCPUs (AMD EPYC), summing to 77 s.", "r²SCAN single point, 10 runs (spin-polarised): from 10 s (13 atoms, 637 k-points) to 25 s (26 atoms, 135 k-points) on 16 vCPUs (AMD EPYC), summing to 2.7 min.", "r²SCAN relaxation, 6 runs (spin-polarised): from 13 s (13 atoms, 250 k-points, 5 steps) to 93 s (26 atoms, 245 k-points, 6 steps) on 16 vCPUs (AMD EPYC), summing to 5.2 min.", "r²SCAN single point with band energies, 2 runs (26 atoms, 135 k-points, spin-polarised): 55 s (bands at 30 k-points) and 84 s (bands at 77 k-points) on 16 vCPUs (AMD EPYC).", "Together these used 2.8 vCPU-hours."]}}